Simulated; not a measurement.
{"formula": "LaBi5O9", "space_group": "Cm", "property": "point defect", "of": {"defect": "O vacancy", "site": ["O", "2a", 0.3374, 0, 0.4284]}, "method": {"name": "r²SCAN+rVV10 supercell at one k-point, searched from several starting structures in PBEsol, corrected for its size, and set against HSE06's band edges", "program": "VASP 6.6.1, with our DFT code for the band edges and the permittivity, and pydefect 0.10.1 for the correction", "known_error": "Seven anion vacancies' levels were 0.6 eV from measured ones on average; formation energies were 0.5 eV off for Schottky and Frenkel pairs, nearly all in halides, and a like calculation of neutral oxygen vacancies was 0.8 eV off."}, "notes": ["Only the nearest neighbours are listed, so longer bonds may be left out.", "The remaining notes are on the crystal's structure and ground state.", "The gap in r²SCAN+rVV10 is typically 20 to 30% too narrow, by our tests."], "caution": "Some of these results are doubtful; see the notes after them.", "structure": {"cell": {"a": 18.381, "b": 3.945, "c": 6.868, "beta": 98.83}, "sites": [["La", "2a", 0, 0, 0], ["Bi", "2a", 0.1603, 0, 0.4191], ["Bi", "2a", 0.3268, 0, 0.0875], ["Bi", "2a", 0.494, 0, 0.5027], ["Bi", "2a", 0.6639, 0, 0.8799], ["Bi", "2a", 0.8231, 0, 0.6035], ["O", "2a", 0.0418, 0, 0.3732], ["O", "2a", 0.133, 0, 0.0575], ["O", "2a", 0.2248, 0, 0.7384], ["O", "2a", 0.3374, 0, 0.4284], ["O", "2a", 0.4417, 0, 0.1295], ["O", "2a", 0.5451, 0, 0.8274], ["O", "2a", 0.6304, 0, 0.541], ["O", "2a", 0.8439, 0, 0.9406], ["O", "2a", 0.9374, 0, 0.6509]], "relaxed_in": "r²SCAN+rVV10", "starting_structure": "a calculated one from the Alexandria database"}, "values": {"stable_charges": null, "transition_levels": null, "formation_energy_with_fermi_level_at_valence_band_top_eV": null, "formation_energy_with_fermi_level_in_mid_gap_eV": null}, "ground_state": {"method": "r²SCAN+rVV10", "program": "our DFT code", "energy_above_hull_meV_per_atom": 76, "magnetic_order": "none"}, "notes_on_the_results": {"notes": ["By its imaginary polar vibration the perfect crystal would distort at 0 K, and these numbers are for the undistorted form.", "Charges from +2 to 0 were calculated, in a supercell of 60 atoms whose images lie 10.5 Å apart. There, at one mean-value k-point, away from Γ, VASP relaxed nine defect structures with PBEsol, and then, with r²SCAN+rVV10, the best at each charge that the defect held. A relaxation stops, often at its first step in the second functional, once it is predicted to gain under 4 meV more in the first or 8 meV in the second, and that gain is counted. One that runs out of steps may have up to 50 meV left. The size correction (after Kumagai and Oba) uses a static permittivity taken as 53 to over 200 by axis. In our DFT code's perturbation theory with r²SCAN a polar vibration is imaginary, at 119i cm⁻¹, so the crystal has no static permittivity of its own, and that vibration is taken as real and very soft. Of two sites it is on the one that is lowest at a charge of +2, by 0.22 eV in PBEsol. Its other charges were started only there, and on another site its levels may differ. Of the nine sites that O has, only three were calculated.", "The band edges are HSE06's, by our DFT code, 2.1 eV apart. Aligned by the mean electrostatic potential, HSE06's valence-band top lies 0.42 eV below r²SCAN+rVV10's, and its conduction-band bottom 0.20 eV above r²SCAN+rVV10's, whose gap is 1.52 eV with the supercell's settings. These values leave out spin–orbit coupling, which narrows the ground state's gap by 0.06 eV. Unless it is said below, a deep level stays put while those edges move, so its depth changes by that edge's shift.", "The defect's levels aren't settled, since the perfect crystal itself gains by the distortion that the defect sets off.", "What follows is what came out all the same, and none of it is settled. Started from the distortion around one of the defect's states, the perfect supercell falls by 0.80 eV in PBEsol, and each state's energy may hold a gain of that kind. As the Fermi level rises through the gap, the defect's charge goes from +2 to +1, then 0. (+2/+1) is shallow: no deeper state of its electron was found, and a hydrogen-like model with a calculated band mass of 1.2 free-electron masses binds it by under 0.01 eV. (+1/0) is shallow: no deeper state of its electron was found, and a hydrogen-like model with a calculated band mass of 1.2 free-electron masses binds it by under 0.01 eV.", "At a charge of +2, its 3 nearest Bi (at first 2.32 to 2.35 Å away) move about 0.15 Å outwards.", "At a charge of 0 it can rearrange, but the best such structure that was found misses being stable by 0.43 eV where it comes nearest: one O atom nearby moves 1.0 Å, and then has 3 Bi at 2.14 to 2.35 Å.", "Formation energy, not settled: −2.33 eV with the Fermi level in mid-gap (−4.47 eV at the valence-band top and −0.19 eV at the conduction-band bottom), under the conditions of growth that favour the defect most, with a chemical potential, counted from the element at 0 K, of −2.24 eV for O, in equilibrium with elemental Bi and solid Bi₂O₃ from the Materials Project. Under the conditions that favour it least, it costs 1.14 eV more. Where the energy is below zero, the defect would form until it had moved the Fermi level. These energies put the crystal 76 meV per atom above its competing phases of other formulas, so it is taken as level with them, which narrows the chemical potentials' range or fixes them.", "It didn't settle on every site, so a lower one may have been missed. No run was made at a negative charge, since the search stops where PBEsol shows no level of the defect's own for more electrons, so such a state isn't ruled out."]}, "run_times": {"this_property": ["Our DFT code, r²SCAN single point (15 atoms, 36 k-points): 14 s on 4 vCPUs (AMD EPYC).", "Our DFT code, r²SCAN single point (15 atoms, 160 k-points): 12 s on 16 vCPUs (AMD EPYC).", "Our DFT code, r²SCAN single point with band energies (15 atoms, 36 k-points, bands at 98 k-points): 14 s on 16 vCPUs (AMD EPYC).", "Our DFT code, r²SCAN single point with band energies (15 atoms, 36 k-points, bands at 25 k-points): 20 s on 4 vCPUs (AMD EPYC).", "Our DFT code, HSE06 single point with band energies (15 atoms, 48 k-points, bands at 1 k-point): 1.8 min on 16 vCPUs (AMD EPYC).", "Our DFT code, r²SCAN single point with band energies (15 atoms, 100 k-points, bands at 4 k-points): 29 s on 4 vCPUs (AMD EPYC).", "Our DFT code, r²SCAN DFPT Γ-point phonons, permittivity and Born charges with their ground state (15 atoms, 80 k-points, further k-points of its own for the field's response): 94 s on 16 vCPUs (AMD EPYC).", "pydefect, finite-size charge corrections, 8 runs: 1 to 2 s each on 4 vCPUs, summing to 15 s.", "Its runs, timed or not, include those on the perfect crystal, and any on an element, but not those behind its hull of competing phases."]}}